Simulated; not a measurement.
{"conductor": "Os (hcp)", "boundary": "(31-41) twin boundary", "disorientation_deg": 33, "series": ["The resistance of grain boundaries in Os (hcp): twins by 180° about the boundary's normal", "The resistance of the (31-41) twin boundary in hcp conductors"], "method": "Landauer transmission at zero bias between two semi-infinite perfect crystals, from plane-wave PAW DFT in our DFT code, in r²SCAN, PBEsol, LAK (the meta-GGA of Lebeda, Aschebrock and Kümmel) and PBEsol+SOC (with spin–orbit coupling), all on one structure. The junction's potential comes from a slab of 148 atoms, with about 15 Å or more of each crystal, k-points that span 38 Å or more, a Gaussian smearing of 0.1 eV and no search for lower electronic states. Each crystal's potential comes from a bulk run of its own. The plane waves fade out smoothly around 540 eV in r²SCAN, 330 eV in PBEsol, 570 eV in LAK and 330 eV in PBEsol+SOC. The conductance per area, G, is averaged over the electrons' energies at 300 K, with the atoms at rest, and is summed over 523 inequivalent k-points in r²SCAN, which the program refined. With G₁ and G₂ the perfect crystals' ballistic conductances, the specific resistance is 1/G − (1/G₁ + 1/G₂)/2, a formula that takes the arriving electrons' directions to be randomised. 1 fΩ m² is 10⁻¹⁵ Ω m². In r²SCAN, PBEsol, LAK and PBEsol+SOC we left out the program's second self-consistent run, at 300 K and on refined k-points.", "structure_found_by": "The clean boundary is flat, ordered and at 0 K. 5,603 trials on interatomic potentials, ranked by the learned potential PET-MAD, proposed its forms. r²SCAN relaxed the best in a periodic bicrystal, whose boundaries are about 12 Å apart, and this is the lowest that ended soundly, or the simplest that ties with it. It was then set between two perfect crystals at r²SCAN's lattice, which were held at the offset of that bicrystal's grains, and r²SCAN relaxed the 19 Å between them again, in a slab with about 7 Å or more of each.", "tests": "On 15 ordered grain boundaries in 11 conductors, 25 Å of each crystal in the slab changed the resistance by at most 0.5%. Relaxing a region about 10 Å thicker around each of those boundaries changed its resistance by at most 2%. As a second code, SIESTA with TBtrans repeated 200 of our smaller ordered boundaries in PBEsol, on the same structures and by the same formula. Of those, 95 had a guest, and 183 were drawn at random. It gave no result on 2 more. Our DFT code's whole resistance differed from SIESTA's by a median 1.3%, and by at most 20%.", "lab_check": "This method missed its lab check. As a share of what measured polycrystals show for each boundary crossed, which is itself uncertain by up to twofold, the median resistance of clean coincidence boundaries was about 90% in Al, 20% in Cu and 20% in Ni. Against less certain measurements it was about 50% in Au and 80% in Mo. Aluminium's coherent twin resisted 9 times as much as in its one measurement, in each of two programs. Earlier studies by this method missed too, as real boundaries in bulk metals resisted more than the calculated ones.", "results": {"r²SCAN": {"specific_resistance_fOhm_m2": 1.58, "conductance_per_fOhm_m2": 0.4123, "perfect_crystal's_ballistic_conductance_per_fOhm_m2": 1.19, "percent_of_channels_reflected": 65.3, "program's_estimate_of_the_k_sum's_error_in_the_conductance_percent": 0.8}, "PBEsol": {"specific_resistance_fOhm_m2": 1.52, "conductance_per_fOhm_m2": 0.4241, "perfect_crystal's_ballistic_conductance_per_fOhm_m2": 1.2, "percent_of_channels_reflected": 64.6, "program's_estimate_of_the_k_sum's_error_in_the_conductance_percent": 0.8}, "LAK": {"specific_resistance_fOhm_m2": 1.79, "conductance_per_fOhm_m2": 0.3758, "perfect_crystal's_ballistic_conductance_per_fOhm_m2": 1.14, "percent_of_channels_reflected": 67.1, "program's_estimate_of_the_k_sum's_error_in_the_conductance_percent": 0.8}, "PBEsol+SOC": {"specific_resistance_fOhm_m2": 1.63, "conductance_per_fOhm_m2": 0.3987, "perfect_crystal's_ballistic_conductance_per_fOhm_m2": 1.14, "percent_of_channels_reflected": 64.9, "program's_estimate_of_the_k_sum's_error_in_the_conductance_percent": 0.9}}, "range_across_methods_as_percent_of_their_mean": 16.0, "resistivity_that_one_such_boundary_across_a_line_every_10_nm_would_add_uOhm_cm": {"r²SCAN": 15.8, "PBEsol": 15.2, "LAK": 17.9, "PBEsol+SOC": 16.3}, "copper_calculated_likewise": {"boundary": "Σ5 (210)[001] symmetric tilt boundary", "specific_resistance_fOhm_m2": {"r²SCAN": 0.142, "PBEsol": 0.14, "LAK": 0.146}, "this_boundary's_over_that": {"r²SCAN": 11, "PBEsol": 11, "LAK": 12}}, "the_boundary": {"about": "In r²SCAN, for the clean boundary in the periodic bicrystal. A bond joins atoms within 3.28 Å. An atom is disturbed if its neighbours lie, as a root mean square, over a tenth of the shortest bond from their places in either grain.", "lattice_constants_A": [2.738, 2.738, 4.318], "energy_J_m2": 2.504, "excess_volume_A3_per_A2": 0.35, "repeat's_area_A2": 43.1, "the_boundary's_plane_is": "a glide plane", "disturbed_atoms_per_nm2": 34.8, "net_bonds_missing_per_nm2": 25.5, "shortest_distances_A": {"bicrystal": {"Os–Os": 2.47}, "bulk": {"Os–Os": 2.68}}}, "its_electrons": {"method": "r²SCAN", "percent_reflected_at_0.15_eV_below_the_Fermi_level_at_it_and_0.15_eV_above": [65, 65, 66], "least_and_most_Bader_charge_e": {"between_the_crystals": {"Os": [-0.08, 0.02]}, "in_the_lower_crystal": {"Os": 0.0}}}, "structure": {"repeat_in_the_plane_A": [[5.1125, 0.0, 0.0], [0.0197, 8.4331, 0.0]], "lower_crystal": {"fills_the_heights_below_A": 2.754, "vectors_A": [[5.1125, 0.0, 0.0], [0.0197, 8.4331, 0.0], [1.4663, 2.219, 0.6502]], "atoms_A": [["Os", 1.454, 0.218, 6.276], ["Os", 2.544, -2.223, 6.384]]}, "atoms_between_A": [["Os", 4.39, 5.989, 3.031], ["Os", 0.366, 3.548, 3.137], ["Os", 0.743, 8.21, 3.68], ["Os", 1.833, 5.768, 3.788], ["Os", 2.188, 1.991, 4.327], ["Os", 3.301, 7.988, 4.432], ["Os", 3.656, 4.216, 4.971], ["Os", 4.741, 1.77, 5.078], ["Os", 5.118, 6.434, 5.626], ["Os", 1.106, 3.998, 5.732], ["Os", 1.46, 0.219, 6.26], ["Os", 2.554, 6.213, 6.373], ["Os", 2.929, 2.442, 6.944], ["Os", 4.038, 8.425, 7.061], ["Os", 4.382, 4.66, 7.557], ["Os", 0.36, 2.212, 7.642], ["Os", 0.736, 6.862, 8.277], ["Os", 1.84, 4.425, 8.371], ["Os", 2.178, 0.643, 8.865], ["Os", 3.274, 6.628, 8.981], ["Os", 3.668, 2.886, 9.523], ["Os", 4.755, 0.486, 9.627], ["Os", 5.11, 5.087, 10.128], ["Os", 1.117, 2.641, 10.194], ["Os", 1.479, 7.335, 10.857], ["Os", 2.538, 4.888, 11.077], ["Os", 2.924, 1.088, 11.39], ["Os", 4.051, 7.1, 11.442], ["Os", 1.499, 2.891, 12.625], ["Os", 0.394, 5.313, 12.674], ["Os", 5.099, 0.676, 12.972], ["Os", 4.041, 3.128, 13.206], ["Os", 3.699, 6.867, 13.874], ["Os", 2.559, 0.877, 13.938], ["Os", 2.224, 4.712, 14.436], ["Os", 1.135, 7.112, 14.541], ["Os", 0.722, 2.417, 15.081], ["Os", 4.76, 4.866, 15.196], ["Os", 4.401, 0.217, 15.694], ["Os", 3.296, 2.653, 15.786], ["Os", 2.941, 6.436, 16.421], ["Os", 1.83, 0.451, 16.506], ["Os", 1.486, 4.215, 17.002], ["Os", 0.398, 6.666, 17.12], ["Os", 0.003, 2.005, 17.691], ["Os", 4.041, 4.443, 17.803], ["Os", 3.687, 8.222, 18.33], ["Os", 2.566, 2.225, 18.437], ["Os", 2.209, 5.994, 18.985], ["Os", 1.105, 0.007, 19.093], ["Os", 0.749, 3.779, 19.631], ["Os", 4.769, 6.215, 19.736], ["Os", 4.394, 1.559, 20.275], ["Os", 3.304, 4.001, 20.383], ["Os", 2.947, 7.772, 20.927], ["Os", 1.839, 1.78, 21.033]], "upper_crystal": {"fills_the_heights_above_A": 21.309, "vectors_A": [[-5.1125, 0.0, 0.0], [-0.0197, -8.4331, 0.0], [-1.4663, -2.219, 0.6502]], "atoms_A": [["Os", 3.678, 8.215, 18.329], ["Os", 2.588, 10.656, 18.438]]}}, "run_times": ["r²SCAN relaxation between two leads, in our DFT code (100 atoms): 16 s on one H100.", "r²SCAN transmission in our DFT code (148 atoms): 218 s on one H100.", "PBEsol transmission in our DFT code (148 atoms): 158 s on one H100.", "LAK transmission in our DFT code (148 atoms): 211 s on one H100.", "PBEsol+SOC transmission in our DFT code (148 atoms): 903 s on one H100."]}